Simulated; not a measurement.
{"formula": "Ga3AlN4", "space_group": "Pm", "property": "quasiparticle band gap", "method": {"name": "G₀W₀ from r²SCAN, without phonons or spin–orbit coupling, but for the values that name the coupling", "program": "dft", "known_error": "In our tests on 44 semiconductors without heavy atoms, none an oxide, G₀W₀ from r²SCAN missed the measured band gap by 0.15 eV on average, and was more often too wide."}, "notes": ["For the gap with spin–orbit coupling, each band edge is moved as the coupling moves it in r²SCAN.", "Excitons absorb light below this gap: by some tens of meV in a covalent semiconductor, by up to several tenths of an eV in an oxide, and by 1 to 4 eV where molecular ions or separate groups, such as NO₂⁻ or VO₄³⁻, hold them.", "The DFT code gives the quasiparticle levels, and our own scripts extrapolate them in plane waves and k-points and interpolate them onto a denser mesh of k-points."], "values": {"band_gap_eV": 4.11, "gap_type": "direct", "valence_top_at": "Γ", "conduction_bottom_at": "Γ", "least_direct_gap_eV": 4.11, "numerical_error_eV": 0.06, "quasiparticle_weight_at_valence_top": 0.79, "quasiparticle_weight_at_conduction_bottom": 0.82, "gap_between_the_same_states_in_r²SCAN_eV": 2.89, "gap_between_the_same_states_with_bare_exchange_eV": 10.6, "band_gap_with_spin_orbit_eV": 4.11, "least_direct_gap_with_spin_orbit_eV": 4.11}, "measured": ["Measured on AlGa3N4 (alloy, P63mc): band gap 3.95 eV (film, 106 nm, 300 K, spectroscopic ellipsometry).", "Measured on Al0.25Ga0.75N (alloy): optical gap 4.2 eV (film, nanostructure, 10 K, approximate absorption edge, waveguide layer in GaN quantum dot heterostructure, photoluminescence excitation)."], "structure": {"cell": {"a": 5.139, "b": 3.163, "c": 5.477, "beta": 90.04}, "sites": [["Ga", "1a", 0, 0, 0], ["Ga", "1a", 0.4994, 0, 0.6653], ["Ga", "1b", 0.0001, 0.5, 0.4964], ["Al", "1b", 0.4987, 0.5, 0.1642], ["N", "1a", 0.3819, 0, 0.0055], ["N", "1a", 0.879, 0, 0.6653], ["N", "1b", 0.3798, 0.5, 0.4909], ["N", "1b", 0.8675, 0.5, 0.1642]], "relaxed_in": "r²SCAN", "starting_structure": "a calculated one from the Materials Project"}, "ground_state": {"method": "r²SCAN", "program": "dft", "energy_above_hull_meV_per_atom": 4, "band_gap_eV": 2.89, "magnetic_order": "none"}, "notes_on_the_results": {"notes": ["On 96 k-points, with the screening and the empty bands cut off at 100 eV, G₀W₀'s gap is an unconverged 3.91 eV. Extrapolating the mesh, from 40 and 96 points, changes that by 0.00 eV. Extrapolating the basis, by runs with harder PAW files and cutoffs of up to 400 eV on a coarser mesh, and by a remainder that is fitted to higher cutoffs in small cells, changes it by +0.20 eV. The numerical error is about ±0.06 eV, mostly from the basis.", "Spin–orbit coupling changes r²SCAN's gap by under 0.02 eV.", "The remaining notes are on the crystal's structure and ground state.", "An estimate puts this formula's other structure higher. It rests on a stored DFT result in the DFT code's r²SCAN."]}, "run_times": {"this_property": ["G₀W₀@r²SCAN quasiparticle energies with their ground state, 4 runs (8 atoms): from 17 s (4 k-points, 233 bands, 100 eV screening cutoff) to 88 s (4 k-points, 895 bands, 260 eV screening cutoff) on 4 vCPUs (Intel Xeon), summing to 2.9 min.", "G₀W₀@r²SCAN quasiparticle energies with their ground state, 2 runs (8 atoms): 16 s (96 k-points, 233 bands, 100 eV screening cutoff) and 25 s (4 k-points, 1,664 bands, 400 eV screening cutoff) on 16 vCPUs (AMD EPYC).", "r²SCAN single point with band energies (8 atoms, 90 k-points, bands at 43 k-points): 7 s on 4 vCPUs (AMD EPYC 9R45).", "r²SCAN+SOC single point with band energies (8 atoms, 90 k-points, with a search for the band edges over many further k-points): 26 s on 4 vCPUs (Intel Xeon Platinum 8488C).", "Together these used 25 vCPU-minutes."]}}